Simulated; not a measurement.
{"formula": "Rb2YPuO6", "space_group": "Fm-3m", "property": "relaxed structure and formation energy", "method": {"name": "r²SCAN", "program": "dft", "known_error": "On compounds of Pa to Cm in our tests, with or without rVV10, it missed over 50 measured formation enthalpies by 0.07 to 0.08 eV per atom and 147 volumes by 2.2% on average."}, "notes": ["A learned potential took the relaxation's first steps, and DFT finished it. No distortion of lower symmetry was looked for, except any that an order of spins or orbitals brings, so the crystal may be unstable against one.", "The values with spin–orbit coupling rest on a further run, with no atom moved and the spins started along c. All the others leave it out. With Pa to Cm we haven't tested the coupling's effect on the formation energy against measurement, and it can differ much between functionals and between programs.", "The hull is built from a list of measured and predicted phases of these elements, in the same method. Most of those were relaxed by a learned potential and then loosely by DFT, which in a few left the potential's cell as it was.", "In our tests the cohesive energies of 22 transition metals missed by 0.4 eV per atom on average, and a compound carries its elements' errors in proportion.", "In our tests the cohesive energies of Th to Cm missed by up to 1 eV per atom.", "The density takes Pu's mass number as 244.", "The formation energy is relative to bcc Rb, hcp Y (ferromagnetic in r²SCAN, unlike the real metal; the moments lower that metal by about 40 meV per Y atom), distorted δ-Pu (not its usual form, antiferromagnetic in r²SCAN, unlike the real metal) and O₂ molecules.", "Our list of phases has no other structure of this formula, so none was compared.", "A partly filled 5f shell has several states in r²SCAN, and a calculation can end in one that is up to 0.1 eV per atom above the lowest, with another gap and another ranking of the magnetic orders.", "The moments on plutonium are the spins alone, without the orbital moment, which opposes the spin and is usually as large or larger. The real moments on plutonium, and their order, may be quite different, or they may vanish.", "Plutonium has no stable isotope, so this crystal is radioactive.", "Its gap is called direct or indirect in the zone of the magnetic cell, which is twice as large as the crystal's primitive cell and folds its bands. r²SCAN puts the filled 5f levels of plutonium too high and the empty ones too low, so the real gap may be much wider than r²SCAN's, as it was by 1.5 to 2 eV in our tests of three dioxides.", "With spin–orbit coupling a gap in r²SCAN is usually too narrow, so it needn't be nearer the real one than the gap without.", "r²SCAN can choose the wrong magnetic order, or give one to a crystal that really has none."], "values": {"formation_energy_eV_per_atom": -2.712, "energy_above_hull_meV_per_atom": 0, "cohesive_energy_eV_per_atom": 5.3, "band_gap_eV": 2.06, "gap_is_direct": false, "least_direct_gap_eV": 2.08, "density_g_per_cm3": 6.33, "volume_Å3_per_atom": 15.73, "magnetic_order": "antiferromagnetic", "kind_of_order_is_decided_in_this_method": true, "net_moment_μB_per_formula_unit": 0.0, "formation_energy_with_spin_orbit_eV_per_atom": -2.777, "band_gap_with_spin_orbit_eV": 1.6, "dimensions_of_bonding": 3, "is_polar": false, "nearest_neighbours_Å": {"Pu–O": 2.01, "Y–O": 2.27, "Rb–O": 3.03}, "neighbours": {"Rb": "12 O at 3.03 Å [RbO₁₂ cuboctahedron]", "Y": "6 O at 2.27 Å [YO₆ octahedron]", "Pu": "6 O at 2.01 Å [PuO₆ octahedron]", "O": "1 Pu at 2.01 Å, 1 Y at 2.27 Å and 4 Rb at 3.03 Å"}, "shortest_distances_of_other_pairs_Å": {"Rb–Y": 3.71, "Rb–Pu": 3.71}, "lowest_mixture_of_other_formulas": [{"formula": "Rb2PuO4", "space_group": "I4/mmm", "share_of_atoms": 0.583, "formation_energy_eV_per_atom": -2.46, "structure_is_from": "the Materials Project"}, {"formula": "Y6PuO12", "space_group": "R-3", "share_of_atoms": 0.317, "formation_energy_eV_per_atom": -3.687, "structure_is_by_analogy": true}, {"formula": "RbO2", "space_group": "Immm", "share_of_atoms": 0.1, "formation_energy_eV_per_atom": -0.936, "structure_is_by_analogy": true}], "energy_above_that_mixture_meV_per_atom": -16}, "structure": {"cell": {"a": 8.568}, "sites": [["Rb", "8c", 0.25, 0.25, 0.25], ["Y", "4a", 0, 0, 0], ["Pu", "4b", 0.5, 0.5, 0.5], ["O", "24e", 0.2653, 0, 0]], "relaxed_in": "r²SCAN", "before_relaxation": {"source": "a calculated one from the Alexandria database", "space_group": "Fm-3m", "cell": {"a": 8.664}, "sites": [["Rb", "8c", 0.25, 0.25, 0.25], ["Y", "4a", 0, 0, 0], ["Pu", "4b", 0.5, 0.5, 0.5], ["O", "24e", 0.2654, 0, 0]]}}, "notes_on_the_results": {"notes": ["Through its 6 O, Y shares corners with 6 Pu. Through its 6 O, Pu shares corners with 6 Y. That count leaves out Rb.", "The relaxed crystal is itself among the listed phases, one from Alexandria."]}, "run_times": {"relaxation_and_ground_state": ["The learned potential PET-OMat, first guess at the structure, which DFT may not use (10 atoms): 8 s on 4 vCPUs (AMD EPYC).", "r²SCAN single point, 7 runs: from 6 s (10 atoms, 4×4×4 k-mesh, light settings) to 47 s (20 atoms, 32 k-points, spin-polarised, light settings) on 4 vCPUs (Intel Xeon), summing to 2.9 min.", "r²SCAN single point, 3 runs (20 atoms, spin-polarised): from 16 s (108 k-points) to 23 s (32 k-points, light settings) on 16 vCPUs (AMD EPYC), summing to 56 s.", "r²SCAN relaxation (10 atoms, 4×4×4 k-mesh, spin-polarised, 4 steps): 55 s on 4 vCPUs (Intel Xeon).", "r²SCAN single point with band energies, 3 runs (20 atoms, 108 k-points, spin-polarised): from 25 s (bands at 57 k-points) to 46 s (bands at 40 k-points) on 16 vCPUs, summing to 1.8 min.", "r²SCAN single point with band energies (20 atoms, 25 k-points, bands at 10 k-points, spin-polarised): 33 s on 4 vCPUs (Intel Xeon).", "r²SCAN+SOC single point with band energies, 2 runs (20 atoms, 25 k-points): 71 s (bands at 10 k-points) and 8.1 min (with a search for the band edges over many further k-points) on 16 vCPUs (AMD EPYC).", "Together these used 3.5 vCPU-hours."]}}